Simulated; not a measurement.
{"step": "Zn(Me-amd)(C2H5)* → Zn(C2H5)* + Me-amd*", "abbreviations": {"Me-amd": "N,N'-dimethylacetamidinate, C4H9N2"}, "face": "Co(0001)", "about": "Part of a network of reactions for the thermal atomic layer deposition of Co on itself. The slab was cut from the crystal at rev-vdW-DF2's lattice (a = 2.478, c = 4.003 Å), and is 6.0 Å thick, with its lowest 50% of atoms held. It's a magnet in rev-vdW-DF2, with up to 1.7 μB on an atom, and the learned potentials that proposed its structures take no spin. In rev-vdW-DF2's tests of this slab with Cl, CO and an adatom, a finer k-mesh than the energies' moved an energy of adsorption by up to 0.02 eV (1.2%), a wider cell (where the site was the same) by 0.01 eV (0.7%), and more held layers by 0.02 eV (0.9%), where the percentages are of those energies' mean size. r²SCAN+rVV10 makes the clean slab a stronger magnet than rev-vdW-DF2 does (1.80 μB an atom against 1.67), and can stand apart on it: counted from CH₄ and H₂, it puts a C atom 0.67 eV higher, against at most 0.13 on the pure metals without spin.", "method": "Plane-wave PAW DFT in our DFT code. rev-vdW-DF2 made the structures and vibrations, from starts that learned potentials proposed, and r²SCAN+rVV10, optB88-vdW and RPBE are single points on those structures. optB88-vdW is close kin to rev-vdW-DF2, so their agreement shows little, and RPBE has no dispersion, so it binds large fragments too weakly. A star marks what is adsorbed. Each fragment is alone in its cell on a clean face, where a film that grows is crowded and rough. Energies are electronic, with no zero-point energy unless they say so. The slab is Co64, with its lowest 32 atoms held, in a cell of 0.85 nm² by 25 Å, with a dipole correction. Its k-mesh is 2×2 shifted for structures and 3×3 shifted for energies, which are extrapolated from a Gaussian smearing of 0.2 eV. Each energy had a search for lower electronic states. rev-vdW-DF2's also tested for a magnet, and the other methods have spin only where it found one. Wavenumbers are with the slab held still, so by the reduced mass the stretch of a bond to one of its atoms is too low, by up to about half where that atom is much the lighter. Reactants and products are each at their lowest found, and apart, from runs that aren't among those timed here. Free molecules and solids were relaxed in rev-vdW-DF2 too, in cells and meshes of their own, and each method has one cutoff for them and the slab. Atoms count as bonded within 1.22 times the sum of their covalent radii plus 0.1 Å, and hollows of different stacking aren't told apart.", "search": "The learned potential PET-MAD began 32 scans, and refined the lowest, which it also tried at 24 other places. Another learned potential climbed from 32 copies of the lowest tops. DFT tried 2 of the lowest paths, and a lower one may exist. Moves between sites and conformers are taken to be faster than the step. One calculator jumped between all these structures, which is the likely cause of any warning on its trajectory's energy.", "known_errors": ["Against 15 barriers of small molecules on Ru, Rh, Ir and NiAl, derived from measurements (three are those of functionals that match molecular beams, one of them RPBE), the mean absolute error was 0.41 eV (46% of the mean size) in rev-vdW-DF2, 0.50 (55%) in r²SCAN+rVV10, 0.35 (39%) in optB88-vdW and 0.16 (18%) in RPBE. On average rev-vdW-DF2 put the 7 from the gas 0.56 eV (77%) too low, the 5 splittings on the surface 0.29 eV (31%) too low and the 3 recombinations 0.28 eV (22%) too high. In rev-vdW-DF2, 29 differences between them of over 0.2 eV (0.87 on average) were 58% off, and 86% had the right sign. So rev-vdW-DF2 missed our pass mark (0.2 eV and 25%, with differences under 50% off and 85% right in sign). RPBE met it. Trends between faces are barely tested. No measured case had a halogen, a precursor or a large ligand, or was on Mo or a silicide.", "In all 26 whole reactions that were checked against tabulated enthalpies (of metal halides, carbonyls and RuO₄), all four methods put the way from the gaseous precursor to the film too far uphill, by a mean 1.6 to 1.9 eV a molecule (47% to 57% of the mean size). Their spread doesn't show this error, and how it's shared among the steps is unknown.", "A random 162 steps were searched again on PET-MAD alone, about three times as hard and from another seed. In rev-vdW-DF2 its top was over 0.1 eV lower (about 14% of a typical barrier) in 24, and that much higher in 11. Only 10 of the lower ones were converged saddles that lead to the products, and those were at most 0.5 eV lower.", "As a test of the program alone, VASP made r²SCAN+rVV10 single points on the same structures for 1099 steps of smaller fragments without spin. Its barriers differed from our DFT code's by a mean 0.004 eV (0.6% of their mean size), and by at most 0.03."], "outcome": "On the lowest proposed path DFT found no saddle, and its start relaxed straight to the products. The top is no stationary point: DFT relaxed it with its reacting coordinates held where PET-MAD's path was highest, and with springs on any other bond within the adsorbate that was about to part. Its distances from the slab were held too, as a first relaxation slid away from that point or was otherwise unsound.", "top_above_the_free_molecule_eV": {"rev-vdW-DF2": -2.27, "r²SCAN+rVV10": -2.44, "optB88-vdW": -2.29, "RPBE": 0.27, "range": "2.71 eV, 149% of their mean size (0.17 eV without RPBE)", "signs": "differ, but only by RPBE's"}, "rates": {"about": "By transition-state theory, at kT/h over the highest in free energy of the top and the two sides, with no tunnelling, diffusion or count of equivalent paths. Where two fragments meet, a constant is per site, and is to be multiplied by both coverages. The adsorbate's atoms vibrate harmonically on a rigid slab, with imaginary modes and those under 50 cm⁻¹ raised to that, which understates the entropy of what is loosely bound.", "°C": [200, 300, 400], "backward": {"rev-vdW-DF2_zero_point_change_to_the_top_eV": -0.04, "rev-vdW-DF2_prefactor_over_the_top_at_300_°C_per_s": "8.1e+10", "log10_rate_constant_per_s": {"rev-vdW-DF2": [6.4, 7.2, 7.7], "r²SCAN+rVV10": [4.9, 5.9, 6.7], "optB88-vdW": [6.1, 6.9, 7.5], "RPBE": [-1.1, 1.0, 2.4], "range": [7.5, 6.2, 5.3], "range_without_RPBE": [1.5, 1.3, 1.0]}}}, "in_rev-vdW-DF2": {"apart": {"Zn(C2H5)*": "Zn to 3 Co", "Me-amd*": "N to 2 Co; N to 1 Co"}, "along_the_path": {"top": {"eV_against_the_top_on_the_structures_mesh": 0.0, "parting_Zn1–N13_Å": 2.34, "bonded": "Zn to 3 Co; N to 1 Co; C to 1 Co; N to 2 Co"}, "after": {"eV_against_the_top_on_the_structures_mesh": -0.4, "parting_Zn1–N13_Å": 4.06, "bonded": "Zn to 3 Co; N to 2 Co (×2); C to 1 Co"}}, "at_the_top": {"bonds_to_the_slab_Å": {"Zn1–Co(s)": [2.38, 2.44, 2.7], "N13–Co(s)": [1.96], "C14–Co(s)": [1.97], "N19–Co(s)": [1.91, 1.96]}, "own_bonds_Å": {"Zn1–C2": 1.96, "C2–C5": 1.53, "Zn1–N13": 2.34, "C9–N13": 1.47, "N13–C14": 1.42, "C14–C15": 1.51, "C14–N19": 1.43, "N19–C20": 1.47}, "bader_charge_e": -0.53, "bader_charges_e": {"Zn1": 0.54, "C2": -0.26, "C5": 0.03, "C9": 0.29, "N13": -1.01, "C14": 0.57, "C15": 0.01, "N19": -1.03, "C20": 0.31}, "work_function_eV": {"clean": 5.21, "with_it": 4.03}, "d_band_centre_of_the_bonded_atoms_when_clean_eV": -1.39, "moment_of_the_cell_μB": {"clean": 106.89, "with_it": 105.05}, "largest_move_of_a_slab_atom_Å": 0.18, "wavenumbers_cm-1": "92i 35 58 69 76 88 116 130 156 158 189 203 225 234 246 262 270 304 312 341 367 498 510 558 583 594 738 885 888 921 987 989 997 1032 1059 1074 1084 1120 1124 1177 1204 1220 1345 1350 1383 1387 1397 1401 1408 1411 1425 1427 1433 1436 1439 2828 2882 2888 2894 2919 2934 2937 2950 2954 2966 2971 2991 3005 3026", "structure_Å": "Zn1 0.00 0.00 2.04; C2 -0.83 0.48 3.76; H3 -0.07 0.97 4.39; H4 -1.11 -0.46 4.25; C5 -2.04 1.39 3.56; H6 -2.79 0.93 2.88; H7 -1.77 2.35 3.10; H8 -2.56 1.60 4.51; C9 1.81 -2.39 2.73; H10 0.77 -2.73 2.65; H11 2.46 -3.24 2.43; H12 2.03 -2.15 3.79; N13 1.99 -1.21 1.88; C14 3.28 -0.61 1.91; C15 4.27 -1.09 2.94; H16 4.43 -2.17 2.88; H17 5.24 -0.60 2.77; H18 3.94 -0.85 3.97; N19 3.34 0.79 1.57; C20 3.38 1.70 2.73; H21 3.33 2.74 2.37; H22 2.51 1.52 3.39; H23 4.31 1.58 3.31; Co(s) -1.45 -1.09 0.03; Co(s) 1.06 -1.14 0.16; Co(s) -0.25 1.08 -0.06; Co(s) 3.54 -1.19 0.04; Co(s) 2.22 1.12 0.06; Co(s) 4.65 1.02 0.14"}}, "notes": ["Zn(Me-amd)(C2H5)* has no energy, as it relaxed to Zn(C2H5)* + Me-amd*.", "No barrier was sought between the gas and its adsorbed state."], "run_times": ["a search for a fragment's poses with the learned potential PET-MAD (87 atoms): 1,370 s on 16 vCPUs (AMD EPYC).", "a search for a step's saddles with the learned potential PET-MAD (87 atoms): 2,026 s on 16 vCPUs (Intel Xeon).", "rev-vdW-DF2 search for a saddle and its ends in our DFT code, with the learned potential PET-MAD choosing the steps, 2 runs (87 atoms): 1,632 to 2,339 s each on 16 vCPUs (AMD EPYC).", "rev-vdW-DF2 relaxation of a slab in our DFT code (64 atoms): 82 s on 16 vCPUs (Intel Xeon).", "rev-vdW-DF2 single point on a slab in our DFT code, with a search for lower electronic states, 3 runs (64 to 87 atoms): 125 to 431 s each on 16 vCPUs (AMD EPYC, Intel Xeon).", "r²SCAN+rVV10 single point on a slab in our DFT code, with a search for lower electronic states, 2 runs (64 to 87 atoms): 301 to 683 s each on 16 vCPUs (AMD EPYC, Intel Xeon).", "optB88-vdW single point on a slab in our DFT code, with a search for lower electronic states, 2 runs (64 to 87 atoms): 136 to 411 s each on 16 vCPUs (AMD EPYC, Intel Xeon).", "RPBE single point on a slab in our DFT code, with a search for lower electronic states, 2 runs (64 to 87 atoms): 103 to 609 s each on 16 vCPUs (AMD EPYC, Intel Xeon).", "searches for saddles and their ends with a learned potential, and not DFT (87 atoms): 18 s on one shared H100.", "rev-vdW-DF2 relaxation of a held top in our DFT code, with the learned potential PET-MAD choosing the steps (87 atoms): 95 s on 16 vCPUs (AMD EPYC).", "rev-vdW-DF2 force constants of an adsorbate by finite differences in our DFT code, 4 runs (87 atoms): 788 to 1,595 s each on 16 vCPUs (AMD EPYC, Intel Xeon)."]}